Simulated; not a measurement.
{"formula": "Cs2NaPuBr5", "space_group": "Cmc2_1", "property": "orbital make-up of the electronic states", "method": {"name": "r²SCAN+U (U = 1 eV on Pu), with Löwdin's projections of the states", "program": "dft", "known_error": "We haven't tested it with a U on an f shell, and without a U another choice of orbitals often changes a share by 10 to 60% of itself, and typically moves a centre by 0.1 eV, or by 0.3 for an early metal's d and 0.7 for a metal's p."}, "notes": ["The DFT code projects the states on free atoms' orbitals, made orthogonal by Löwdin's method, and our own script averages over energy, so counts and shares are approximate.", "A shell's centre is the mean energy of the middle 80% of its filled states, over all its element's atoms, and its marks are the means around their 10% and 90% points. Its count includes its share of the bonds, so a formally empty shell has one too.", "Energies are from the valence-band top, and states are counted down to −12 eV, or −17 for Cs 5p, Pu 6d and Br 4p. A shell may have gaps between its marks, so its centre is a mean and needn't be a level. Weight in a distant band can pull a mark far out, and the centre too.", "The U lowers the filled states of the shell that it acts on and raises the empty ones, so these figures depend on its size.", "In reality the 5f states of Pu are much changed by spin–orbit coupling and by correlation, which are left out, so their figures are only a rough guide.", "The shares of the highest filled and the lowest empty state are means over any states that are degenerate with them. Those within 0.3 eV can differ, since a flatter band nearby can outweigh that state.", "The empty d shell of Cs isn't projected on, so the other atoms' shares take in part of that weight.", "The d shell of Pu is wide enough to take in part of the neighbours' states, so its weight in the filled states can be too high.", "These states are calculated without spin–orbit coupling, which would split Br 4p and Cs 5p.", "The remaining notes are on the crystal's structure and ground state.", "In our tests, r²SCAN+U put plutonium's dihalides, Pu₂Cl₅ and Pu₂Br₅ 40 to 110 meV per atom below mixtures of the metal and the trihalide. That is doubtful, since a study of the phase diagram of Pu and PuCl₃ found no lower chloride (Los Alamos report LADC-5728).", "The ground state's two gaps alone don't show whether spin–orbit coupling has inverted the bands.", "With spin–orbit coupling a gap in r²SCAN+U is usually too narrow, unless the bands are inverted, so it needn't be nearer the real one than the gap without.", "r²SCAN+U can choose the wrong magnetic order, or give one to a crystal that really has none."], "caution": "Some of these results are doubtful; see the notes after them.", "structure": {"cell": {"a": 4.674, "b": 20.053, "c": 14.892}, "sites": [["Cs", "4a", 0, 0.109, 0], ["Cs", "4a", 0, 0.132, 0.3948], ["Na", "4a", 0, 0.489, 0.2207], ["Pu", "4a", 0, 0.2089, 0.6852], ["Br", "4a", 0, 0.0605, 0.6391], ["Br", "4a", 0, 0.2844, 0.0514], ["Br", "4a", 0, 0.3064, 0.3176], ["Br", "4a", 0, 0.3611, 0.6936], ["Br", "4a", 0, 0.4987, 0.9056]], "relaxed_in": "r²SCAN+U (U = 1 eV on Pu)", "starting_structure": "a calculated one from the Alexandria database"}, "values": {"filled_shells": {"Cs 5p": {"electrons_per_atom": 6.0, "centre_eV": -10.27, "lower_mark_eV": -10.4, "upper_mark_eV": -10.1}, "Pu 6d": {"electrons_per_atom": 1.1, "centre_eV": null, "lower_mark_eV": null, "upper_mark_eV": -4.6}, "Pu 5f": {"electrons_per_atom": 6.0, "centre_eV": -0.41, "lower_mark_eV": -0.9, "upper_mark_eV": -0.1}, "Br 4p": {"electrons_per_atom": 5.6, "centre_eV": -4.74, "lower_mark_eV": -5.5, "upper_mark_eV": -4.0}}, "shares_within_0.3_eV_of_the_valence_band_top_percent": {"Pu 5f": 97, "Br 4p": 1, "Pu 6d": 1, "the rest": 1}, "shares_within_0.3_eV_of_the_conduction_band_bottom_percent": {"Pu 6d": 53, "Br 4p": 3, "Pu 5f": 2, "the rest": 42}, "shares_of_the_highest_filled_state_percent": {"Pu 5f": 96, "Br 4p": 3}, "shares_of_the_lowest_empty_state_percent": {"Pu 6d": 23, "Br 4p": 1, "the rest": 76}, "other_spins_edge_below_the_valence_band_top_eV": 3.88, "other_spins_edge_above_the_conduction_band_bottom_eV": 0.4, "top_and_bottom_have_opposite_spins": false}, "ground_state": {"method": "r²SCAN+U", "program": "dft", "energy_above_hull_meV_per_atom": 17, "magnetic_order": "ferromagnetic", "kind_of_order_is_decided_in_this_method": false}, "notes_on_the_results": {"notes": ["Part of Pu 6d lies far down, among the s bands, which pull its lower mark down to −14.0 eV, and can pull its centre too, which comes out at −5.79 eV, so neither is given as a value.", "The highest energy at which Cs 5p holds most of the states is −10.07 eV, and the next band begins 4.00 eV above that.", "The rest of the states lies in shells that aren't named, such as most elements' outer s, or in no orbital, as between the atoms. At the conduction-band bottom it is so large that the named shells are a poor description. Most metals' empty p shells aren't projected on, so their neighbours' counts and shares take in part of that weight.", "The remaining notes are on the crystal's structure and ground state.", "The crystal's relaxation moved far from the starting structure.", "The lowest calculated mixture of competing phases rests on the fitted energy of Pu, with which that metal's compounds can be off by 1 eV for each of its atoms. Alloys and other metal-rich compounds of Pu are left out in r²SCAN+U, and one of them might lower the mixture.", "The ground state's moments on plutonium are the spins alone, without the orbital moments that spin–orbit coupling brings. The real moments on plutonium, and their order, may be quite different, or they may vanish.", "The magnetic order is undecided, since the lowest states are too close to rank with confidence.", "The gap depends on the order: in r²SCAN+U and on the same k-points, another state, with opposed spins and no net moment, has a gap that is 0.05 eV wider.", "The electrons with a U may settle in several states, and this is the lowest that a search found in this cell."]}, "run_times": {"this_property": ["r²SCAN+U single point with density of states (18 atoms, 147 k-points, 576-point k-mesh for the density of states, spin-polarised): 12 min on 16 vCPUs (Intel Xeon)."]}}